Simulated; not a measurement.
{"formula": "Nb3Ge", "space_group": "Pm-3n", "property": "cell", "units": {"volume": "Å³ per atom", "a": "Å"}, "notes": ["A calculated cell leaves out zero-point and thermal expansion, unless its method names them.", "The starting structure is a calculated one from the Materials Project, with 8 atoms in the primitive cell.", "Each ground state has the lowest of a few collinear magnetic orders, which needn't be the real crystal's.", "A method without structure_from relaxed the crystal itself. Its time sums all of its runs on this crystal, with any search of magnetic orders. A method with structure_from starts from that ground state, whose runs its time leaves out, and so does one with relaxed_again_from, which then relaxes the crystal by its own method. Runs on elements and free atoms, which many crystals share, are mostly left out too. Machines differ, so like runs' times can differ severalfold. K-points are counted before symmetry."], "calculated": {"the local density approximation": [{"method": "LDA", "program": "our DFT code", "values": {"volume": 16.28, "a": 5.069}, "magnetic_order": "none", "vCPU_hours": 0.18, "longest_run": "Our DFT code, LDA single point (16 atoms, 128 k-points, spin-polarised, light settings): 29 s on 4 vCPUs (Intel Xeon)"}], "GGAs": [{"method": "AM05", "program": "VASP 6.6.1", "values": {"volume": 16.55, "a": 5.097}, "magnetic_order": "none"}, {"method": "BLYP", "program": "our DFT code", "values": {"volume": 17.96, "a": 5.237}, "magnetic_order": "none", "vCPU_hours": 0.19, "longest_run": "Our DFT code, BLYP single point (16 atoms, 128 k-points, spin-polarised, light settings): 25 s on 4 vCPUs (Intel Xeon)"}, {"method": "PBE", "program": "our DFT code", "values": {"volume": 17.2, "a": 5.163}, "magnetic_order": "none", "vCPU_hours": 0.19, "longest_run": "Our DFT code, PBE single point (16 atoms, 128 k-points, spin-polarised, light settings): 30 s on 4 vCPUs (Intel Xeon)"}, {"method": "PBEsol", "program": "our DFT code", "values": {"volume": 16.63, "a": 5.105}, "magnetic_order": "none", "vCPU_hours": 0.17, "longest_run": "Our DFT code, PBEsol single point (16 atoms, 128 k-points, spin-polarised, light settings): 24 s on 4 vCPUs (Intel Xeon)"}, {"method": "revPBE", "program": "our DFT code", "values": {"volume": 17.42, "a": 5.184}, "magnetic_order": "none", "vCPU_hours": 0.2, "longest_run": "Our DFT code, revPBE single point (16 atoms, 128 k-points, spin-polarised, light settings): 24 s on 4 vCPUs (Intel Xeon)"}, {"method": "RPBE", "program": "our DFT code", "values": {"volume": 17.5, "a": 5.193}, "magnetic_order": "none", "vCPU_hours": 0.19, "longest_run": "Our DFT code, RPBE single point (16 atoms, 128 k-points, spin-polarised, light settings): 25 s on 4 vCPUs (Intel Xeon)"}], "GGAs with dispersion forces": [{"method": "BEEF-vdW", "program": "VASP 6.6.1", "values": {"volume": 17.24, "a": 5.167}, "magnetic_order": "none"}, {"method": "optB86b-vdW", "program": "VASP 6.6.1", "values": {"volume": 16.89, "a": 5.131}, "magnetic_order": "none"}, {"method": "optB88-vdW", "program": "VASP 6.6.1", "values": {"volume": 17.14, "a": 5.157}, "magnetic_order": "none"}, {"method": "PBE+D3", "program": "our DFT code", "values": {"volume": 16.57, "a": 5.099}, "magnetic_order": "none", "vCPU_hours": 0.19, "longest_run": "Our DFT code, PBE+D3 single point (16 atoms, 128 k-points, spin-polarised, light settings): 25 s on 4 vCPUs (Intel Xeon)"}, {"method": "rev-vdW-DF2", "program": "VASP 6.6.1", "values": {"volume": 16.92, "a": 5.134}, "magnetic_order": "none"}, {"method": "revPBE+D3", "program": "our DFT code", "values": {"volume": 16.23, "a": 5.064}, "magnetic_order": "none", "vCPU_hours": 0.21, "longest_run": "Our DFT code, revPBE+D3 single point (16 atoms, 128 k-points, spin-polarised, light settings): 29 s on 4 vCPUs (Intel Xeon)"}, {"method": "rVV10", "program": "VASP 6.6.1", "values": {"volume": 17.56, "a": 5.199}, "magnetic_order": "none"}, {"method": "vdW-DF-cx", "program": "VASP 6.6.1", "values": {"volume": 16.69, "a": 5.111}, "magnetic_order": "none"}, {"method": "vdW-DF2", "program": "VASP 6.6.1", "values": {"volume": 18.35, "a": 5.275}, "magnetic_order": "none"}, {"method": "vdW-DF3-opt2", "program": "VASP 6.6.1", "values": {"volume": 16.87, "a": 5.129}, "magnetic_order": "none"}], "meta-GGAs": [{"method": "LAK", "program": "VASP 6.6.1", "values": {"volume": 17.73, "a": 5.215}, "magnetic_order": "ferromagnetic, too faint to trust"}, {"method": "MS2", "program": "VASP 6.6.1", "values": {"volume": 16.77, "a": 5.12}, "magnetic_order": "none"}, {"method": "OFR2", "program": "VASP 6.6.1", "values": {"volume": 16.84, "a": 5.127}, "magnetic_order": "none"}, {"method": "revTPSS", "program": "VASP 6.6.1", "values": {"volume": 16.72, "a": 5.114}, "magnetic_order": "none"}, {"method": "r²SCAN", "program": "our DFT code", "values": {"volume": 17.04, "a": 5.147}, "magnetic_order": "ferromagnetic, undecided", "vCPU_hours": 0.37, "longest_run": "Our DFT code, r²SCAN single point (16 atoms, 128 k-points, spin-polarised, light settings): 34 s on 4 vCPUs (Intel Xeon)"}, {"method": "r²SCAN", "program": "VASP 6.6.1", "values": {"volume": 17.01, "a": 5.144}, "magnetic_order": "ferromagnetic, undecided"}, {"method": "r²SCAN+D3", "program": "our DFT code", "values": {"volume": 16.76, "a": 5.119}, "magnetic_order": "ferromagnetic, undecided", "vCPU_hours": 0.33, "longest_run": "Our DFT code, r²SCAN+D3 single point (16 atoms, 128 k-points, spin-polarised, light settings): 30 s on 4 vCPUs (Intel Xeon)"}, {"method": "r²SCAN+D4", "program": "our DFT code", "values": {"volume": 16.95, "a": 5.137}, "magnetic_order": "ferromagnetic, undecided", "vCPU_hours": 0.3, "longest_run": "Our DFT code, r²SCAN+D4 single point (16 atoms, 128 k-points, spin-polarised, light settings): 36 s on 4 vCPUs (Intel Xeon)"}, {"method": "r²SCAN+rVV10", "program": "our DFT code", "values": {"volume": 16.91, "a": 5.133}, "magnetic_order": "ferromagnetic, undecided", "vCPU_hours": 0.43, "longest_run": "Our DFT code, r²SCAN+rVV10 single point (8 atoms, 686 k-points, spin-polarised): 24 s on 4 vCPUs (Intel Xeon)"}, {"method": "SCAN", "program": "VASP 6.6.1", "values": {"volume": 16.89, "a": 5.132}, "magnetic_order": "none"}], "hybrid functionals": [{"method": "B3LYP", "program": "our DFT code", "values": {"volume": 17.45, "a": 5.188}, "magnetic_order": "none", "vCPU_hours": 1.3, "longest_run": "Our DFT code, B3LYP single point (8 atoms, 5×5×5 k-mesh): 77 s on 16 vCPUs (Intel Xeon)"}, {"method": "HSE06", "program": "our DFT code", "values": {"volume": 16.87, "a": 5.129}, "magnetic_order": "ferromagnetic, too faint to trust", "vCPU_hours": 1.8, "longest_run": "Our DFT code, HSE06 relaxation (8 atoms, 5×5×5 k-mesh, spin-polarised, 4 steps): 2.6 min on 16 vCPUs (AMD EPYC)"}, {"method": "HSE06+D3", "program": "our DFT code", "values": {"volume": 16.07, "a": 5.047}, "magnetic_order": "ferromagnetic, too faint to trust", "vCPU_hours": 2.3, "longest_run": "Our DFT code, HSE06+D3 relaxation (8 atoms, 5×5×5 k-mesh, spin-polarised, 5 steps): 4.2 min on 16 vCPUs (Intel Xeon)"}, {"method": "HSEsol", "program": "our DFT code", "values": {"volume": 16.51, "a": 5.093}, "magnetic_order": "ferromagnetic, too faint to trust", "vCPU_hours": 1.8, "longest_run": "Our DFT code, HSEsol relaxation (8 atoms, 5×5×5 k-mesh, spin-polarised, 5 steps): 3.0 min on 16 vCPUs (AMD EPYC)"}, {"method": "PBE0", "program": "our DFT code", "values": {"volume": 16.84, "a": 5.126}, "magnetic_order": "none", "vCPU_hours": 1.4, "longest_run": "Our DFT code, PBE0 relaxation (8 atoms, 5×5×5 k-mesh, 5 steps): 96 s on 16 vCPUs (Intel Xeon)"}, {"method": "r²SCAN0", "program": "our DFT code", "values": {"volume": 16.8, "a": 5.122}, "magnetic_order": "ferromagnetic, too faint to trust", "vCPU_hours": 3.1, "longest_run": "Our DFT code, r²SCAN0 relaxation (8 atoms, 5×5×5 k-mesh, spin-polarised, 5 steps): 4.4 min on 16 vCPUs (AMD EPYC)"}, {"method": "r²SCANh", "program": "our DFT code", "values": {"volume": 16.94, "a": 5.137}, "magnetic_order": "ferromagnetic, too faint to trust", "vCPU_hours": 1.3, "longest_run": "Our DFT code, r²SCANh relaxation (8 atoms, 5×5×5 k-mesh, spin-polarised, 4 steps): 89 s on 16 vCPUs (AMD EPYC)"}]}}